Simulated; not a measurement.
{"formula": "CeOs4P12", "space_group": "Im-3", "property": "relaxed structure and ground state", "method": {"name": "revPBE", "program": "dft", "in_general": "The crystal is relaxed with density functional theory in a plane-wave PAW code, using revPBE, a GGA functional, with spin. DFT starts from a learned potential's guess (PET-MAD or PET-OMat) where that lies near the starting structure, and from the starting structure too where the guess goes far. A few collinear magnetic orders are tried wherever a moment survives, and the relaxation keeps the starting symmetry unless such an order lowers it. All this is at 0 K, for perfectly ordered crystals, without zero-point energy, spin–orbit coupling, a Hubbard U or long-range dispersion forces."}, "notes": ["Ce's 4f electrons are in the valence. Functionals often place such levels poorly, and we haven't tested revPBE on them."], "structure": {"cell": {"a": 8.145}, "sites": [["Ce", "2a", 0, 0, 0], ["Os", "8c", 0.25, 0.25, 0.25], ["P", "24g", 0, 0.1433, 0.3549]], "relaxed_in": "revPBE", "starting_structure": "a calculated one from the Materials Project", "before_relaxation": {"space_group": "Im-3", "cell": {"a": 8.084}, "sites": [["Ce", "2a", 0, 0, 0], ["Os", "8c", 0.25, 0.25, 0.25], ["P", "24g", 0, 0.143, 0.3555]]}}, "values": {"volume_Å3_per_atom": 15.9, "density_g_per_cm3": 7.82, "formation_energy_eV_per_atom": -0.608, "band_gap_eV": 0.22, "least_direct_gap_eV": 0.22, "magnetic_order": "none"}, "notes_on_the_results": {"notes": ["Relaxed CeOs₄P₁₂: space group Im-3, 17 atoms in the primitive cell, 15.90 Å³ per atom, 7.82 g/cm³", "Neighbours: Ce has 12 P at 3.12 Å and 8 Os at 3.53 Å. Os has 6 P at 2.37 Å and 2 Ce at 3.53 Å [OsP₆ octahedron, angles 83 to 97°]. P has 2 P at 2.33 and 2.36 Å, 2 Os at 2.37 Å and 1 Ce at 3.12 Å.", "Formation energy: −0.608 eV per atom, from fcc Ce (space group Fm-3m), hcp Os (space group P6_3/mmc) and black P (space group Cmce; measured enthalpies usually start from red P or else from white P, which lies higher).", "Magnetism: no moments. No lower state came from starting with parallel or opposed spins.", "Band gap (revPBE): 0.22 eV, direct, at Γ."]}, "run_times": {"this_calculation": ["revPBE single point, 7 runs: from 3 s (17 atoms, 4×4×4 k-mesh, light settings) to 19 s (34 atoms, 3×3×3 k-mesh, spin-polarised, light settings) on 4 vCPUs (AMD EPYC), summing to 76 s.", "revPBE single point (34 atoms, 32 k-points, spin-polarised, light settings): 19 s on 16 vCPUs (AMD EPYC).", "revPBE relaxation (17 atoms, 5×5×5 k-mesh, 6 steps): 24 s on 4 vCPUs (AMD EPYC).", "revPBE single point with band energies, 2 runs (17 atoms, 5×5×5 k-mesh): 4 s (bands at 2 k-points) and 9 s (bands at 35 k-points) on 4 vCPUs (AMD EPYC).", "Together these used 13 vCPU-minutes."]}}